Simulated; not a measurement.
{"formula": "C12H12Br2CdN4O6", "space_group": "Fdd2", "property": "Bader charges", "method": {"name": "r²SCAN+rVV10, with Bader's analysis of the density", "program": "our DFT code", "known_error": "In our tests on over 100 crystals, our DFT code's and VASP's mean charges of an element differed by 0.01 e in the median, and by about 0.3 e at most, in perchlorates, where our DFT code's match a calculation with all the electrons."}, "notes": ["Sites are numbered by element in the order of the structure's list, and are given only where an element's atoms differ by 0.05 e or more.", "A Bader charge is not an oxidation state: in a salt it's usually smaller, and in an alloy it also counts how the atoms share the space.", "Our own script averages the atoms' charges, and gives any maximum of the density on a bond between two like atoms of a non-metal or metalloid to those atoms.", "The remaining notes are on the crystal's structure and ground state.", "The gap in r²SCAN+rVV10 is typically 20 to 30% too narrow, by our tests."], "values": {"mean_charges_e": {"Cd": 1.19, "C": 0.2, "O": -0.53, "N": -0.17, "H": 0.12, "Br": -0.6}, "charges_of_unlike_sites_e": {"C1": 0.43, "C2": 0.25, "C3": 0.04, "C4": 0.0, "C5": 0.06, "C6": 0.43, "O1": -0.47, "O2": -0.48, "O3": -0.64, "N1": 0.37, "N2": -0.71, "H1": 0.19, "H2": 0.04, "H3": 0.16, "H4": 0.15, "H5": 0.08, "H6": 0.09}, "mean_basin_volumes_Å3": {"Cd": 15.9, "C": 9.6, "O": 16.2, "N": 8.3, "H": 5.8, "Br": 36.4}}, "structure": {"cell": {"a": 15.563, "b": 56.585, "c": 3.888}, "sites": [["Cd", "8a", 0, 0, 0.0011], ["C", "16b", 0.0083, 0.2164, 0.577], ["C", "16b", 0.0215, 0.1745, 0.6287], ["C", "16b", 0.0224, 0.3047, 0.198], ["C", "16b", 0.0961, 0.4039, 0.6043], ["C", "16b", 0.0985, 0.1746, 0.4406], ["C", "16b", 0.1246, 0.4465, 0.574], ["O", "16b", 0.0138, 0.1338, 0.6609], ["O", "16b", 0.0767, 0.3456, 0.4615], ["O", "16b", 0.1074, 0.2366, 0.2548], ["N", "16b", 0.0165, 0.3473, 0.2595], ["N", "16b", 0.0813, 0.2167, 0.386], ["H", "16b", 0.0225, 0.2666, 0.1172], ["H", "16b", 0.0385, 0.4098, 0.4702], ["H", "16b", 0.0813, 0.305, 0.3453], ["H", "16b", 0.0678, 0.4488, 0.4176], ["H", "16b", 0.1297, 0.3909, 0.4463], ["H", "16b", 0.0767, 0.3942, 0.8347], ["Br", "16b", 0.0475, 0.0315, 0.4992]], "relaxed_in": "r²SCAN+rVV10", "starting_structure": "a measured one from the Crystallography Open Database"}, "ground_state": {"method": "r²SCAN+rVV10", "program": "our DFT code", "energy_above_hull_meV_per_atom": 473, "magnetic_order": "none"}, "notes_on_the_results": {"notes": ["The basins leave out 5% of the cell, where the density is under 0.001 electrons per bohr³."]}, "run_times": {"this_property": ["Our DFT code, r²SCAN+rVV10 single point with Bader charges (74 atoms, 45 k-points): 85 s on 16 vCPUs (AMD EPYC)."]}}